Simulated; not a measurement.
{"formula": "Fe3C", "space_group": "R-3c", "property": "relaxed structure and formation energy", "method": {"name": "r²SCAN", "program": "dft", "known_error": "On magnetic metals in our tests, it missed measured formation enthalpies by 0.08 eV per atom and volumes by 2% on average. Its competing phases and elements may have used any of our builds. Put on one zero, their energies agreed within 0.13 meV per atom in nine of ten, but about one magnetic run in fifty ended in another state."}, "notes": ["A learned potential took the relaxation's first steps, and DFT finished it. No distortion of lower symmetry was looked for, except any that an order of spins or orbitals brings, so the crystal may be unstable against one.", "The hull is built from a list of measured and predicted phases of these elements, in the same method. Most of those were relaxed by a learned potential and then loosely by DFT, which in a few left the potential's cell as it was.", "In our tests the cohesive energies of 22 transition metals missed by 0.4 eV per atom on average, and a compound carries its elements' errors in proportion.", "The states at the Fermi level are averaged over about 0.1 eV.", "r²SCAN puts the magnetic metals Cr, Fe and Co too low in energy beside many of their compounds, so one that has been made can seem unstable, most of all where that element is among its competing phases. In our tests, the formation energies of CoSb, Co₂P, Zr₂Co, HfCo₂, FeGe, FeSi and Cr₃Si lay about 0.1 to 0.2 eV per atom above measured ones, but those of Pt's alloys with Cr or Fe (CrPt₃, FePt, FePt₃ and Fe₃Pt) lay about as far below.", "r²SCAN can give a metal moments that are too large, or that the real one lacks, and can choose the wrong order."], "values": {"formation_energy_eV_per_atom": 0.157, "energy_above_hull_meV_per_atom": 157, "cohesive_energy_eV_per_atom": 5.25, "band_gap_eV": 0.0, "states_at_fermi_level_per_eV_per_atom": 0.47, "unenhanced_sommerfeld_coefficient_mJ_per_K2_per_mol_of_atoms": 1.11, "density_g_per_cm3": 7.33, "volume_Å3_per_atom": 10.17, "magnetic_order": "ferromagnetic", "kind_of_order_is_decided_in_this_method": true, "net_moment_μB_per_formula_unit": 6.95, "dimensions_of_bonding": 3, "is_polar": false, "nearest_neighbours_Å": {"Fe–C": 1.93}, "neighbours": {"Fe": "2 C at 1.93 Å (127° apart) and 12 Fe at 2.53 to 2.76 Å", "C": "6 Fe at 1.93 Å [CFe₆ octahedron]"}, "lowest_mixture_of_other_formulas": [{"formula": "Fe", "share_of_atoms": 0.75}, {"formula": "C", "share_of_atoms": 0.25}], "energy_above_that_mixture_meV_per_atom": 157}, "measured": ["Measured on Fe3C (Pnma): Sommerfeld coefficient 1.56 mJ/(K²·mol of atoms).", "Measured on Fe3C (Pnma): band gap 0 eV (a metal, no gap).", "Measured on Fe3C (cohenite (cementite), Pnma): density 7.68 g/cm³ (calculated from cell, X-ray).", "Measured on Fe3C (cementite, Pnma): density 7.66 g/cm³ (specific gravity, phase in cast iron).", "Measured on Fe3C (Pnma): density 7694 kg/m³ (298 K).", "Measured on Fe3C (cementite, Pnma): formation enthalpy 21 kJ/mol.", "Measured on Fe3C (orthorhombic, Pnma): formation enthalpy 5.98 kcal/mol, or 0.0648 eV/atom (298 K).", "Measured on Fe3C (orthorhombic, Pnma): formation enthalpy 5.98 kcal/mol (298 K).", "Measured on Fe3C (cementite, Pnma): saturation moment per atom 1.2 μB (291 K, average per Fe atom at 18 C).", "Measured on Fe3C (Pnma): volume 9.67 Å³/atom (140 K, diffraction).", "Measured on Fe3C (Pnma): volume 9.66 Å³/atom (40 K, diffraction).", "Measured on Fe3C (Pnma): volume 9.70 Å³/atom (300 K, diffraction)."], "structure": {"cell": {"a": 4.642, "c": 13.08}, "sites": [["Fe", "18e", 0.3151, 0, 0.25], ["C", "6b", 0, 0, 0]], "relaxed_in": "r²SCAN", "before_relaxation": {"source": "a calculated one from the Alexandria database", "space_group": "R-3c", "cell": {"a": 4.633, "c": 12.982}, "sites": [["Fe", "18e", 0.3212, 0, 0.25], ["C", "6b", 0, 0, 0]]}}, "notes_on_the_results": {"notes": ["The formation energy is relative to ferromagnetic bcc Fe and graphite.", "Another structure of this formula, one from the Materials Project in space group P6_322, lies 8 meV per atom below the crystal. That structure has a formation energy of 0.149 eV per atom and 10.2 Å³ per atom, and is listed with 8 atoms in its primitive cell. On its own mesh of k-points, that structure's gap is zero in r²SCAN. The Materials Project or the COD lists a sample in that space group.", "The relaxed crystal is itself among the listed phases, one built by analogy with a form of Ni₃C."]}, "run_times": {"relaxation_and_ground_state": ["The learned potential PET-OMat, first guess at the structure, which DFT may not use (8 atoms): 10 s on 4 vCPUs (AMD EPYC).", "r²SCAN single point, 9 runs (8 atoms): from 8 s (5×5×5 k-mesh, spin-polarised) to 19 s (8×8×8 k-mesh, spin-polarised, light settings) on 4 vCPUs (Intel Xeon), summing to 2.3 min.", "r²SCAN single point, 14 runs (spin-polarised): from 9 s (8 atoms, 675 k-points, light settings) to 32 s (16 atoms, 540 k-points) on 16 vCPUs (Intel Xeon), summing to 3.7 min.", "r²SCAN relaxation, 6 runs (spin-polarised): from 12 s (8 atoms, 448 k-points, 6 steps) to 48 s (16 atoms, 224 k-points, 11 steps) on 16 vCPUs (Intel Xeon), summing to 3.1 min.", "r²SCAN single point with band energies (8 atoms, 11×11×11 k-mesh, bands at 288 k-points, spin-polarised): 19 s on 16 vCPUs (Intel Xeon).", "Together these used 2.1 vCPU-hours."]}}